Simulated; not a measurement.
{"reaction": "[WO₂Cl(OH)(H₂O)₂] + Cl⁻ + H⁺ ⇌ [WO₂Cl₂(H₂O)₂] + H₂O", "what": "Exchange of hydroxide, oxide or water for Cl⁻, and a proton, to give W(VI) with 2 × chloride, at a net charge of 0", "ligand": {"name": "chloride", "as_a_neutral_molecule": "HCl", "SMILES_without_its_movable_protons,_and_with_its_donors_numbered": "[Cl-:1]"}, "about": "An equilibrium in water at 25 °C and infinite dilution, of the sort that decides what wet etches, cleans and polishes dissolve and keep in solution. A complex here has one central atom, and is given in its lowest form found, with whatever number of bound waters that has. Ions and ligands are crossed to fill series, so many of these species would really precipitate, polymerise or react further, or form too slowly to be seen, and none of that is considered.", "series": ["Exchange of hydroxide, oxide or water for Cl⁻, and a proton, to give M(VI) with 2 × chloride, at a net charge of 0", "Exchange of hydroxide, oxide or water for L, with a charge of −1, and a proton, to give W(VI) with 2 × L, at a net charge of 0", "Exchange of hydroxide, oxide or water for Cl⁻, and a proton, to give W(VI) with n × chloride, at a net charge of 0", "Exchange of hydroxide, oxide or water for Cl⁻, and a proton, to give W(VI) with 2 × chloride, at a net charge of q"], "method": {"solvent": "There are two models of the water, both inside a continuum. The fuller one gives each solute 12 explicit outer waters, beyond any that are bound to its centre. The other has no outer waters. The continuum has no hydrogen bonds, and hydrates small or highly charged ions too weakly, so without outer waters a reaction that neutralises charge is often too favourable by many powers of ten.", "structures": "The learned potential OrbMol-v2, with a cheap continuum and corrections from DFT, searched the number of bound waters, the donors, the protons' places, the shape and the conformation. The lowest forms were then relaxed in B3LYP-D4 by PySCF, in C-PCM water with SMD's radii, with def2-SVP on H to F, def2-TZVP on heavier atoms (less the main groups' f functions), and diffuse functions on N, chalcogens and halogens. They were ranked by their free energy in ωB97M-V, the main method, less 8 kJ/mol for each bound water, which is our estimate of its gain from outer waters. The lowest was given outer waters, as were any close second and any likely form with one or two more bound waters, which may last only among outer ones. The lowest of those was then taken, by that method and the potential's vibrations, or by DFT's own where those were in doubt. It's used in every method. The model with no outer waters uses the form from which that cluster was begun, which needn't be its own lowest. Except under its clusters, a species is described below as it is with no outer waters.", "outer_waters": "The learned potential searched about 250 arrangements of the outer waters on that form, and B3LYP-D4 relaxed the whole of the likeliest cluster in which the solute keeps its protons and ligands. Its vibrations are from one-sided differences of DFT's forces, less the potential's estimate of their anharmonic error. A solute X has the chemical potential of X(H₂O)₁₂, less that of (H₂O)₁₂ at a twelfth of the liquid's concentration. One minimum so stands for the liquid's many arrangements. Bound waters may come off as it relaxes, which leaves more than 12 outer ones, and those further ones are subtracted at water's own chemical potential. The solute's conformation isn't searched again among the waters, so it may keep an inner hydrogen bond that they would really open. A free ligand, or an ion with only water's ligands, usually has the mean of two or three independent searches. Any CCSD(T) value with outer waters is ωB97M-V's, plus what CCSD(T) changes in the reaction without them, in which each proton is for this counted as H₃O⁺ less H₂O. There is none if a species has another form among the waters.", "free_energies": "All methods share the terms for nuclear motion: a rigid rotor with B3LYP-D4's unscaled harmonic vibrations, from differences of its forces, with Grimme's free-rotor entropy for modes under about 100 cm⁻¹. Small imaginary wavenumbers, which waters' nearly free turns often give, count as real. The terms include the spin's multiplicity and the symmetry number, which for a complex and its clusters is that of its donors on the nearest ideal polyhedron, halved if it's chiral and its ligand isn't. A linear complex has the whole molecule's, if that is larger. Other forms, conformers and orbital degeneracy aren't counted. Solutes are at 1 mol/L, and water is the pure liquid.", "stand_ins": "So it searched again, with a closed-shell element standing in for the centre, for the outer waters of [WO₂Cl(OH)(H₂O)₂], and for the outer waters of [WO₂Cl₂(H₂O)₂]. DFT relaxed both results with the real element, and the second was taken if it was clearly lower or a new form.", "energies": "Final energies are single points by PySCF, in the def2-TZVPD basis with density fitting, in SMD's continuum of water at 25 °C, with SMD18's radii for Br and I and at least 2 Å for each metal. Elements past Kr have def2's scalar-relativistic core potentials, and there is no other relativity, no spin–orbit coupling and no counterpoise correction. The second continuum is C-PCM, with 1.2 times the van der Waals radii (1.32 Å for H, and at least 2.4 Å for metals) and no surface tensions. The values in a vacuum are on the same structures. There most ions with two or more negative charges don't bind their last electrons, which only the basis holds in. CCSD(T) is a composite estimate of its basis limit in a vacuum, with ωB97M-V's solvation energy added: Hartree–Fock in quadruple zeta, MP2's correlation extrapolated from triple and quadruple zeta (both by PySCF), and Psi4's DLPNO-CCSD(T) less its local MP2 in triple zeta, with its normal cut-offs, but for a tight one on pairs and looser ones on triples. The bases are jun-cc-pV(n+d)Z for H, B to F and Al to Cl, cc-pwCVnZ for the d block, and aug-cc-pwCVnZ less its highest diffuse shell for the heavier p block, with core potentials from Cu on. The d block's outer cores and the heavier p block's d shells are correlated, and other cores are frozen. On 14 small reactions of ours, the local approximation was 0.014 eV (0.6% of their mean size) from canonical CCSD(T) on average, and at most 0.04 eV (3%), and bound every complex a little too weakly. The local approximation can err more for a metal's oxo ions than for other species. On seven such reactions it was within 0.04 eV of canonical CCSD(T) for four, and off by 1.0, 2.2 and 2.3 powers of ten for the rest, the last being for HMnO₄'s pKa with no outer waters, which it puts at −2.0 against the canonical −4.3 (about 50% off).", "water": "With outer waters, a water molecule's chemical potential is the step from (H₂O)₁₂ to (H₂O)₁₃, by the means of about 16 searches of each. Without them, it's that of one molecule in the continuum, at 55.34 mol/L.", "protons": "With outer waters, the proton's chemical potential is calculated, as the step from (H₂O)₁₂ to H⁺(H₂O)₁₂. Without them it isn't calculated: its hydration free energy is −1112.5 kJ/mol, which Tissandier and colleagues derived from measurements (as given by Kelly, Cramer and Truhlar, J. Phys. Chem. B 111, 408).", "properties": "Charges, spins and Wiberg's bond orders are of ωB97M-V's orbitals in SMD, in intrinsic atomic orbitals that are built on the free atoms' Hartree–Fock orbitals. The frontier levels are that calculation's too, where the lowest empty one is often a diffuse state, and the dipole is about the centre of mass.", "tests": "Of 464 species that were searched again with twice the starts, 13 came out over 14 kJ/mol lower with outer waters, which is 2.5 powers of ten in a constant, and 13 as much higher. The largest fall was 25 kJ/mol. Of 925 searches of outer waters on ions that had several, 1 ended over 25 kJ/mol above their middle one, or the lower of two. Such a stray is left out, but wouldn't be noticed in a complex with a ligand, which nearly always has only one. In 189 reactions with no outer waters, ωB97M-V/def2-QZVPPD was 2.9 kJ/mol from the main method on average (4.2% of their free energies' mean size). In 189 reactions with no outer waters, ωB97M-V by Psi4 was 0.9 kJ/mol from the main method on average (1.3% of their free energies' mean size).", "runs": "The runs below include those on rival forms, whose warnings needn't apply to the forms that are used."}, "results": [{"model": "with 12 outer waters", "equation": "[WO₂Cl(OH)(H₂O)₂] + Cl⁻ + H⁺ ⇌ [WO₂Cl₂(H₂O)₂] + H₂O", "known_error": "We found too few measured constants of this sort to check it. As a rough guide, this is the check of our binding constants. Against 553 binding constants that were measured, or follow from measured constants, ωB97M-V's values with 12 outer waters were 2.5 powers of ten off on average (50% of their mean size), with a mean error of +1.8.", "scatter": "Independent searches of one solute's outer waters scatter by about 6 kJ/mol, which here is a standard deviation of about 1.5 in the value.", "log₁₀ K of exchange": {"ωB97M-V": -7.4, "PBE0-D3(BJ)": -8.2, "r²SCAN-D4": -9.9, "CCSD(T)": -4.9}, "agreement": "The 4 methods agree in sign, and span 5.0, or 68% of ωB97M-V's value. They share the structures and the model of the water, whose errors aren't in that spread."}, {"model": "with no outer waters", "equation": "[WO₂Cl(OH)(H₂O)₂] + Cl⁻ + H⁺ ⇌ [WO₂Cl₂(H₂O)₂] + H₂O", "known_error": "We found too few measured constants of this sort to check it. As a rough guide, this is the check of our binding constants. Against 553 binding constants that were measured, or follow from measured constants, ωB97M-V's values with no outer waters were 9.3 powers of ten off on average (185% of their mean size), with a mean error of +9.3.", "log₁₀ K of exchange": {"ωB97M-V": 0.7, "PBE0-D3(BJ)": 4.1, "r²SCAN-D4": 2.4, "LC-ωPBE-D3(BJ)": 3.9, "CCSD(T)": 4.9}, "agreement": "The 5 methods agree in sign, and span 4.2. They share the structures and the model of the water, whose errors aren't in that spread.", "in_another_continuum": {"ωB97M-V in C-PCM": -2.8}}], "free_energy's_parts_kJ_per_mol": {"ωB97M-V energy in a vacuum": -1431.1, "ωB97M-V SMD solvation": 269.2, "the protons' cited hydration": 1112.5, "B3LYP-D4 nuclear motion, with spin and symmetry": 45.5, "total with no outer waters": -3.9, "ωB97M-V change to the model with outer waters": 46.2, "total with 12 outer waters": 42.3}, "species": [{"species": "[WO₂Cl(OH)(H₂O)₂]", "spin": "singlet", "coordination_number": 6, "shape": "distorted octahedral", "opposite_each_other": ["Cl and OH", "H₂O and O", "H₂O and O"], "bonds_to_the_centre": [{"donor": "Cl", "B3LYP-D4_lengths_Å": [2.411], "ωB97M-V_bond_orders": [0.62]}, {"donor": "O", "B3LYP-D4_lengths_Å": [1.727, 1.729], "ωB97M-V_bond_orders": [1.73, 1.7]}, {"donor": "OH", "B3LYP-D4_lengths_Å": [1.92], "ωB97M-V_bond_orders": [0.8]}, {"donor": "H₂O", "B3LYP-D4_lengths_Å": [2.317, 2.344], "ωB97M-V_bond_orders": [0.23, 0.21]}], "ωB97M-V_charges_e": {"W": 1.95, "Cl": -0.51, "H₂O, on average": 0.15, "O, on average": -0.67, "OH": -0.39}, "most_positive_proton": {"on": "O", "ωB97M-V_charge_e": 0.441, "B3LYP-D4_bond_length_Å": 0.972}, "ωB97M-V_levels_eV": {"highest filled": -10.761, "lowest empty": 0.318}, "ωB97M-V_dipole_D": 14.19, "ωB97M-V_SMD_solvation_energy_kJ_per_mol": -159.2, "CCSD_T1_diagnostic": 0.0205, "B3LYP-D4_zero_point_energy_kJ_per_mol": 183.7, "symmetry_number": 1, "searched": {"relaxations by the learned potential": 264, "constitutions ranked by DFT": 10, "forms that DFT began to relax": 7}, "other_forms": [{"form": "[WO₂Cl(OH)(H₂O)]", "spin": "singlet", "shape": "trigonal bipyramidal", "donors": {"Cl": 1, "H₂O": 1, "O": 2, "OH": 1}, "free_energy_above_it_with_no_outer_waters_kJ_per_mol": {"ωB97M-V": 19.1, "PBE0-D3(BJ)": 13.7, "r²SCAN-D4": 18.8, "LC-ωPBE-D3(BJ)": 18.5}}], "its_clusters_with_outer_waters": [{"hydrogen_bonds_given_to_the_outer_waters": 5, "hydrogen_bonds_taken_from_them": 3, "ωB97M-V_charge_on_them_e": 0.29, "B3LYP-D4_bonds_to_the_centre_Å": {"Cl": [2.442], "O": [1.733, 1.737], "OH": [1.904], "H₂O": [2.285, 2.296]}, "ωB97M-V_chemical_potential_less_that_with_no_outer_waters_kJ_per_mol": -7.1}]}, {"species": "Cl⁻", "spin": "singlet", "ωB97M-V_most_negative_donor's_charge_e": -1.0, "ωB97M-V_levels_eV": {"highest filled": -8.9, "lowest empty": 2.17}, "ωB97M-V_dipole_D": 0.0, "ωB97M-V_SMD_solvation_energy_kJ_per_mol": -269.7, "CCSD_T1_diagnostic": 0.0066, "B3LYP-D4_zero_point_energy_kJ_per_mol": 0.0, "symmetry_number": 1, "its_clusters_with_outer_waters": [{"hydrogen_bonds_given_to_the_outer_waters": 0, "hydrogen_bonds_taken_from_them": 4, "ωB97M-V_charge_on_them_e": -0.25, "ωB97M-V_chemical_potential_less_that_with_no_outer_waters_kJ_per_mol": -32.2}, {"hydrogen_bonds_given_to_the_outer_waters": 0, "hydrogen_bonds_taken_from_them": 4, "ωB97M-V_charge_on_them_e": -0.27, "ωB97M-V_chemical_potential_less_that_with_no_outer_waters_kJ_per_mol": -30.5}, {"hydrogen_bonds_given_to_the_outer_waters": 0, "hydrogen_bonds_taken_from_them": 4, "ωB97M-V_charge_on_them_e": -0.26, "ωB97M-V_chemical_potential_less_that_with_no_outer_waters_kJ_per_mol": -31.9}]}, {"species": "[WO₂Cl₂(H₂O)₂]", "spin": "singlet", "coordination_number": 6, "shape": "distorted octahedral", "opposite_each_other": ["Cl and Cl", "H₂O and O", "H₂O and O"], "bonds_to_the_centre": [{"donor": "Cl", "B3LYP-D4_lengths_Å": [2.371, 2.376], "ωB97M-V_bond_orders": [0.68, 0.67]}, {"donor": "O", "B3LYP-D4_lengths_Å": [1.72, 1.72], "ωB97M-V_bond_orders": [1.78, 1.78]}, {"donor": "H₂O", "B3LYP-D4_lengths_Å": [2.3, 2.324], "ωB97M-V_bond_orders": [0.24, 0.22]}], "ωB97M-V_charges_e": {"W": 1.81, "Cl, on average": -0.45, "H₂O, on average": 0.16, "O, on average": -0.61}, "most_positive_proton": {"on": "O", "ωB97M-V_charge_e": 0.444, "B3LYP-D4_bond_length_Å": 0.972}, "ωB97M-V_levels_eV": {"highest filled": -10.863, "lowest empty": -0.39}, "ωB97M-V_dipole_D": 12.35, "ωB97M-V_SMD_solvation_energy_kJ_per_mol": -128.9, "CCSD_T1_diagnostic": 0.02, "B3LYP-D4_zero_point_energy_kJ_per_mol": 152.5, "symmetry_number": 2, "searched": {"relaxations by the learned potential": 264, "constitutions ranked by DFT": 14, "forms that DFT began to relax": 6}, "B3LYP-D4_harmonic_wavenumbers_cm⁻¹": "91 121 135 159 166 174 183 193 233 249 274 278 320 322 342 378 452 624 649 922 992 1579 1585 3727 3738 3802 3814", "B3LYP-D4_atoms_Å": "W 0.000 0.000 0.000; Cl 2.256 -0.684 0.294; Cl -2.173 -0.137 -0.938; O -0.402 -2.262 0.350; O 0.352 1.602 -0.520; O -0.428 0.196 1.654; O 0.466 -0.920 -2.056; H -0.099 -2.638 1.194; H 1.237 -1.501 -2.178; H -0.165 -2.907 -0.338; H -0.240 -1.271 -2.625", "its_clusters_with_outer_waters": [{"hydrogen_bonds_given_to_the_outer_waters": 4, "hydrogen_bonds_taken_from_them": 4, "ωB97M-V_charge_on_them_e": 0.21, "B3LYP-D4_bonds_to_the_centre_Å": {"Cl": [2.386, 2.402], "O": [1.722, 1.731], "H₂O": [2.23, 2.267]}, "ωB97M-V_chemical_potential_less_that_with_no_outer_waters_kJ_per_mol": 5.6}], "the_first_cluster's_B3LYP-D4_atoms_Å": "W 0.000 0.000 0.000; Cl 2.176 -0.038 -1.016; Cl -2.178 -0.721 0.656; O 0.507 -2.175 0.393; O -0.484 1.534 -0.616; O 0.568 0.356 1.596; O -0.569 -0.916 -1.952; H 0.156 -2.574 1.237; H -0.444 -1.893 -2.071; H 0.343 -2.828 -0.340; H -1.471 -0.666 -2.347; O 0.168 -3.490 -1.883; H 1.100 -3.487 -2.228; H -0.235 -4.340 -2.113; O -2.803 -0.210 -3.066; H -3.481 -0.902 -3.035; H -2.537 -0.137 -4.020; O 3.421 -5.240 0.974; H 3.258 -4.315 1.278; H 2.539 -5.613 0.824; O 5.449 -2.025 0.169; H 4.612 -2.094 0.688; H 5.381 -1.186 -0.311; O 4.685 -4.259 -1.328; H 4.237 -4.730 -0.587; H 5.077 -3.470 -0.884; O 2.370 -2.170 -5.208; H 2.552 -2.554 -4.317; H 1.896 -2.866 -5.689; O 1.698 -1.371 3.598; H 1.383 -0.653 3.014; H 1.000 -2.050 3.496; O 0.713 -0.083 -4.443; H 1.285 -0.831 -4.742; H 0.429 -0.329 -3.542; O 2.691 -2.976 -2.605; H 2.673 -2.121 -2.140; H 3.431 -3.488 -2.172; O 3.102 -2.549 1.491; H 2.334 -2.393 0.905; H 2.797 -2.158 2.343; O -1.762 0.063 -5.561; H -1.913 -0.697 -6.143; H -0.822 -0.026 -5.252; O -0.293 -3.203 2.731; H -0.147 -4.158 2.825; H -1.225 -3.062 2.964"}], "run_times": ["a search by a learned potential (OrbMol-v2, with a cheap continuum), with single points by B3LYP-D4 in C-PCM water in PySCF, 3 runs (3 to 15 atoms): 18 to 136 s each on 8 vCPUs (AMD EPYC).", "relaxation of the likeliest forms by B3LYP-D4 in C-PCM water, in PySCF, 3 runs (11 to 12 atoms): 114 to 356 s each on 8 vCPUs (AMD EPYC).", "a search by a learned potential (OrbMol-v2, with a cheap continuum), with single points and forces by B3LYP-D4 in C-PCM water in PySCF, 2 runs (14 to 15 atoms): 161 to 164 s each on 8 vCPUs (AMD EPYC).", "relaxation of the likeliest forms by B3LYP-D4 in C-PCM water, in PySCF, 2 runs (3 to 6 atoms): 17 to 61 s each on 4 vCPUs (AMD EPYC).", "vibrations by B3LYP-D4 in C-PCM water, in PySCF, 2 runs (3 to 9 atoms): 5 to 189 s each on 4 vCPUs (AMD EPYC).", "def2-TZVPD single points in PySCF, in four functionals in SMD water, and in ωB97M-V also in C-PCM and a vacuum, 10 runs (1 to 12 atoms): 9 to 304 s each on 4 vCPUs (AMD EPYC).", "vibrations by B3LYP-D4 in C-PCM water, in PySCF, 3 runs (11 to 12 atoms): 138 to 167 s each on 16 vCPUs (AMD EPYC).", "a search for forms with more bound waters by a learned potential (OrbMol-v2, with a cheap continuum), with single points by B3LYP-D4 in C-PCM water in PySCF, 2 runs (14 to 15 atoms): 41 to 43 s each on 8 vCPUs (AMD EPYC).", "a search of outer waters by a learned potential (OrbMol-v2, with a cheap continuum), 5 runs (37 to 48 atoms): 419 to 744 s each on 32 vCPUs (AMD EPYC, Intel Xeon).", "relaxation with outer waters by B3LYP-D4 in C-PCM water, in PySCF, 7 runs (37 to 48 atoms): 310 to 1,689 s each on 16 vCPUs (AMD EPYC, Intel Xeon).", "a search of outer waters by a learned potential (OrbMol-v2, with a cheap continuum), with a closed-shell stand-in for the centre, 2 runs (47 to 48 atoms): 1,141 to 1,229 s each on 32 vCPUs (AMD EPYC).", "vibrations with outer waters by B3LYP-D4 in C-PCM water, in PySCF, 7 runs (37 to 48 atoms): 642 to 1,818 s each on 32 vCPUs (AMD EPYC).", "def2-TZVPD single points in PySCF, in three functionals in SMD water, 2 runs (47 to 48 atoms): 963 to 1,208 s each on 16 vCPUs (AMD EPYC).", "single point by B3LYP-D4 in C-PCM water, in PySCF (1 atoms): 11 s on 4 vCPUs (AMD EPYC).", "def2-TZVPD single points in PySCF, in three functionals in SMD water, 3 runs (37 atoms): 535 to 639 s each on 8 vCPUs (AMD EPYC, Intel Xeon)."]}